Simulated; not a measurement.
{"formula": "Ca2ZrF8", "space_group": "I-42m", "property": "band gap", "method": {"name": "HSE06, without phonons or spin–orbit coupling, but for the values that name the coupling", "program": "dft"}, "notes": ["Coordinates of k are in the reciprocal axes of the conventional cell."], "values": {"band_gap_eV": 8.9, "gap_type": "direct", "valence_top_at": "zone-boundary point k = (0, 0, 1)", "conduction_bottom_at": "zone-boundary point k = (0, 0, 1)", "least_direct_gap_eV": 8.9, "band_gap_with_spin_orbit_eV": 8.9}, "structure": {"cell": {"a": 5.2, "c": 11.217}, "sites": [["Ca", "4e", 0, 0, 0.3274], ["Zr", "2a", 0, 0, 0], ["F", "8i", 0.1792, 0.1792, 0.1633], ["F", "8i", 0.2393, 0.2393, 0.4442]], "relaxed_in": "r²SCAN", "starting_structure": "a calculated one, made by putting other elements into a structure from the Materials Project or the Crystallography Open Database and relaxing it with the learned potential PET-OMat"}, "ground_state": {"method": "r²SCAN", "program": "dft", "energy_above_hull_meV_per_atom": 35, "band_gap_eV": 7.31, "magnetic_order": "none"}, "notes_on_the_results": {"notes": ["Spin–orbit coupling doesn't change the gap in r²SCAN on this structure, and so is taken not to change HSE06's."], "on_the_method": {"known_error": "In our tests on 19 halides to which it gave over 6 eV, HSE06 was 2 eV narrower than the measured gap on average."}}, "run_times": {"this_property": ["HSE06 single point with band energies (11 atoms, 32 k-points, bands at 3 k-points): 17 s on 16 vCPUs (AMD EPYC).", "r²SCAN+SOC single point with band energies (11 atoms, 75 k-points, with a search for the band edges over many further k-points): 24 s on 16 vCPUs (AMD EPYC).", "Together these used 11 vCPU-minutes.", "Of these, the runs added for a study of the band edges with spin–orbit coupling (methods run: r²SCAN+SOC) used 6.4 vCPU-minutes.", "A calculation may also rest on runs that weren't added for it."]}}